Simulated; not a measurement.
{"formula": "Ag3TeSe2", "space_group": "C2/m", "property": "relaxed structure and formation energy", "method": {"name": "r²SCAN+rVV10", "program": "dft"}, "notes": ["A learned potential took the relaxation's first steps, and DFT finished it. No distortion of lower symmetry was looked for, except any that an order of spins or orbitals brings, so the crystal may be unstable against one.", "The values with spin–orbit coupling rest on a further run, with no atom moved. All the others leave it out.", "The hull is built from a list of measured and predicted phases of these elements, in the same method. Most of those were relaxed by a learned potential and then loosely by DFT, which in a few left the potential's cell as it was.", "In our tests the cohesive energies of 22 transition metals missed by 0.4 eV per atom on average, and a compound carries its elements' errors in proportion.", "The states at the Fermi level are averaged over about 0.1 eV.", "A label such as Ag1 counts that element's sites, in the structure's order.", "The formation energy is relative to fcc Ag, trigonal Te and trigonal Se."], "values": {"formation_energy_eV_per_atom": 0.003, "energy_above_hull_meV_per_atom": 101, "cohesive_energy_eV_per_atom": 2.9, "band_gap_eV": 0.0, "states_at_fermi_level_per_eV_per_atom": 0.31, "unenhanced_sommerfeld_coefficient_mJ_per_K2_per_mol_of_atoms": 0.74, "density_g_per_cm3": 6.91, "volume_Å3_per_atom": 24.39, "magnetic_order": "none", "formation_energy_with_spin_orbit_eV_per_atom": 0.005, "band_gap_with_spin_orbit_eV": 0.0, "states_at_fermi_level_with_spin_orbit_per_eV_per_atom": 0.31, "dimensions_of_bonding": 3, "is_polar": false, "nearest_neighbours_Å": {"Ag–Se": 2.56, "Te–Se": 2.62}, "neighbours": {"Ag1": "3 Se (2 at 2.56 and 1 at 2.92 Å, the nearest two 118° apart), 1 Te at 2.92 Å and 3 Ag (2 at 2.93 and 1 at 2.98 Å) [AgSe₃Te, all to one side, with angles of 68, 92, 118 and 119°]", "Ag2": "3 Se (2 at 2.61 and 1 at 2.95 Å), 1 Te at 2.77 Å and 2 Ag at 3.13 Å [AgSe₃Te, with angles of 69, 112, 115 and 119°]", "Ag3": "3 Se (1 at 2.60, 1 at 2.73 and 1 at 3.21 Å), 2 Te at 2.83 Å and 2 Ag at 2.93 Å", "Te": "1 Se at 2.62 Å and 4 Ag (1 at 2.77, 2 at 2.83 and 1 at 2.92 Å)", "Se1": "4 Ag (2 at 2.61, 1 at 2.92 and 1 at 2.95 Å) and 1 Te at 2.62 Å", "Se2": "5 Ag (4 at 2.56 to 2.73 and 1 at 3.21 Å)"}, "lowest_mixture_of_other_formulas": [{"formula": "Ag2Se", "space_group": "P2_12_12_1", "share_of_atoms": 0.75, "formation_energy_eV_per_atom": -0.125, "structure_is_from": "the Materials Project"}, {"formula": "Te2Se", "space_group": "C2", "share_of_atoms": 0.25, "formation_energy_eV_per_atom": -0.019, "structure_is_from": "our own calculations"}], "energy_above_that_mixture_meV_per_atom": 101}, "structure": {"cell": {"a": 23.301, "b": 4.405, "c": 5.71, "beta": 92.88}, "sites": [["Ag", "4i", 0.0621, 0, 0.4486], ["Ag", "4i", 0.2615, 0, 0.6912], ["Ag", "4i", 0.4263, 0, 0.2135], ["Te", "4i", 0.1496, 0, 0.8325], ["Se", "4i", 0.1788, 0, 0.2823], ["Se", "4i", 0.4619, 0, 0.7646]], "relaxed_in": "r²SCAN+rVV10", "before_relaxation": {"source": "a calculated one from the Alexandria database", "space_group": "C2/m", "cell": {"a": 23.845, "b": 4.527, "c": 5.683, "beta": 92.42}, "sites": [["Ag", "4i", 0.0643, 0, 0.4277], ["Ag", "4i", 0.262, 0, 0.6924], ["Ag", "4i", 0.4237, 0, 0.2187], ["Te", "4i", 0.1489, 0, 0.8184], ["Se", "4i", 0.1806, 0, 0.2791], ["Se", "4i", 0.4659, 0, 0.7664]]}}, "notes_on_the_results": {"notes": ["Through its 3 Se, Ag1 shares corners with 11 Ag (Ag–Se–Ag 60 to 119°). Through its 3 Se, Ag2 shares edges with 2 Ag, and corners with 5 Ag (Ag–Se–Ag 109 to 119°). Through its 3 Se, Ag3 shares edges with 2 Ag, and corners with 8 Ag (Ag–Se–Ag 60 to 147°). That count leaves out Te.", "Another structure of this formula, one from Alexandria in space group P2_1/m, lies 33 meV per atom below the crystal. That structure has a formation energy of −0.030 eV per atom and 24.3 Å³ per atom, and is listed with 12 atoms in its primitive cell. On its own mesh of k-points, that structure's gap is zero in r²SCAN+rVV10.", "No lower state came from starting with parallel or opposed spins."], "on_the_method": {"known_error": "On compounds with a large volume per atom in our tests, it missed measured formation enthalpies by 0.06 eV per atom and volumes by 1.7% on average. Its competing phases and elements may have used any of our builds. Put on one zero, their energies agreed within 0.13 meV per atom in nine of ten, but about one magnetic run in fifty ended in another state."}}, "run_times": {"relaxation_and_ground_state": ["The learned potential PET-MAD, first guess at the structure, which DFT may not use (12 atoms): 14 s on 4 vCPUs (AMD EPYC).", "r²SCAN+rVV10 single point (12 atoms, 30 k-points, spin-polarised): 22 s on 4 vCPUs (Intel Xeon).", "r²SCAN+rVV10 single point, 11 runs: from 10 s (12 atoms, 120 k-points, light settings) to 61 s (24 atoms, 60 k-points, spin-polarised, light settings) on 16 vCPUs (Intel Xeon), summing to 5.3 min.", "r²SCAN+rVV10 relaxation (12 atoms, 144 k-points, 9 steps): 28 s on 16 vCPUs (Intel Xeon).", "r²SCAN+rVV10 single point with band energies (12 atoms, 160 k-points, bands at 214 k-points): 20 s on 16 vCPUs (Intel Xeon).", "r²SCAN+rVV10 single point with density of states (12 atoms, 64 k-points, 512-point k-mesh for the density of states): 20 s on 16 vCPUs (Intel Xeon).", "r²SCAN+rVV10+SOC single point with density of states (12 atoms, 64 k-points, 512-point k-mesh for the density of states): 65 s on 16 vCPUs (Intel Xeon).", "Together these used 2.0 vCPU-hours."]}}